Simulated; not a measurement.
{"formula": "U2Co3IrP4", "space_group": "P-4m2", "property": "relaxed structure and formation energy", "method": {"name": "r²SCAN", "program": "dft", "known_error": "On compounds of Pa to Cm in our tests, with or without rVV10, it missed over 50 measured formation enthalpies by 0.07 to 0.08 eV per atom and 147 volumes by 2.2% on average. Its competing phases and elements may have used any of our builds. Put on one zero, their energies agreed within 0.13 meV per atom in nine of ten, but about one magnetic run in fifty ended in another state."}, "notes": ["A learned potential took the relaxation's first steps, and DFT finished it. No distortion of lower symmetry was looked for, except any that an order of spins or orbitals brings, so the crystal may be unstable against one.", "The values with spin–orbit coupling rest on a further run, with no atom moved and the spins started along c. All the others leave it out. With Pa to Cm we haven't tested the coupling's effect on the formation energy against measurement, and it can differ much between functionals and between programs.", "The hull is built from a list of measured and predicted phases of these elements, in the same method. Most of those were relaxed by a learned potential and then loosely by DFT, which in a few left the potential's cell as it was.", "In our tests the cohesive energies of 22 transition metals missed by 0.4 eV per atom on average, and a compound carries its elements' errors in proportion.", "In our tests the cohesive energies of Th to Cm missed by up to 1 eV per atom.", "The states at the Fermi level are averaged over about 0.1 eV.", "A label such as Co1 counts that element's sites, in the structure's order.", "Our list of phases has no other structure of this formula, so none was compared.", "r²SCAN puts the magnetic metals Cr, Fe and Co too low in energy beside many of their compounds, so one that has been made can seem unstable, most of all where that element is among its competing phases. In our tests, the formation energies of CoSb, Co₂P, Zr₂Co, HfCo₂, FeGe, FeSi and Cr₃Si lay about 0.1 to 0.2 eV per atom above measured ones, but those of Pt's alloys with Cr or Fe (CrPt₃, FePt, FePt₃ and Fe₃Pt) lay about as far below.", "A partly filled 5f shell has several states in r²SCAN, and a calculation can end in one that is up to 0.1 eV per atom above the lowest, with another gap and another ranking of the magnetic orders. In our tests, r²SCAN's volumes for metals with moments on uranium ran from 4% too small to 7% too large.", "The moments on uranium are the spins alone, without the orbital moment, which opposes the spin and is usually as large or larger. The real moments on uranium, and their order, may be quite different, and in many such metals they vanish.", "Uranium has no stable isotope, so this crystal is radioactive.", "DFT can miss strong correlation in the 5f bands of uranium, so the real states at the Fermi level may be quite different.", "r²SCAN can give a metal moments that are too large, or that the real one lacks, and can choose the wrong order."], "caution": "Some of these results are doubtful; see the notes after them.", "values": {"formation_energy_eV_per_atom": -0.902, "energy_above_hull_meV_per_atom": 3, "cohesive_energy_eV_per_atom": 5.48, "band_gap_eV": 0.0, "states_at_fermi_level_per_eV_per_atom": 0.51, "unenhanced_sommerfeld_coefficient_mJ_per_K2_per_mol_of_atoms": 1.19, "density_g_per_cm3": 11.09, "volume_Å3_per_atom": 14.5, "magnetic_order": "antiferromagnetic", "kind_of_order_is_decided_in_this_method": true, "net_moment_μB_per_formula_unit": 0.0, "formation_energy_with_spin_orbit_eV_per_atom": -0.907, "band_gap_with_spin_orbit_eV": 0.0, "states_at_fermi_level_with_spin_orbit_per_eV_per_atom": 0.55, "dimensions_of_bonding": 3, "is_polar": false, "nearest_neighbours_Å": {"Co–P": 2.23, "Ir–P": 2.39, "U–P": 2.95}, "neighbours": {"U": "8 P (4 at 2.95 and 4 at 3.03 Å), 7 Co (6 at 3.08 and 1 at 3.12 Å) and 2 Ir at 3.08 Å [1 more P at 3.62 Å]", "Co1": "4 P at 2.39 Å, 4 Ir at 2.84 Å and 4 U at 3.08 Å [CoP₄ tetrahedron, angles 107 to 115°]", "Co2": "5 P at 2.23 Å and 5 U (4 at 3.08 and 1 at 3.12 Å) [distorted CoP₅ square pyramid]", "Ir": "4 P at 2.39 Å, 4 Co at 2.84 Å and 4 U at 3.08 Å [IrP₄ tetrahedron, angles 107 to 115°]", "P1 and P2": "4 Co at 2.23 Å and 4 U at 2.95 Å", "P3": "3 Co (1 at 2.23 and 2 at 2.39 Å), 2 Ir at 2.39 Å and 4 U at 3.03 Å"}, "shortest_distances_of_other_pairs_Å": {"Co–Co": 3.43}, "lowest_mixture_of_other_formulas": [{"formula": "UCo2P2", "space_group": "P4/nmm", "share_of_atoms": 0.583, "formation_energy_eV_per_atom": -0.892, "structure_is_from": "the Materials Project"}, {"formula": "UIrP", "space_group": "C2/m", "share_of_atoms": 0.217, "formation_energy_eV_per_atom": -1.112, "structure_is_by_analogy": true}, {"formula": "U2Co12P7", "space_group": "Pm", "share_of_atoms": 0.117, "formation_energy_eV_per_atom": -0.642, "structure_is_from": "the Materials Project"}, {"formula": "IrP2", "space_group": "P2_1/c", "share_of_atoms": 0.083, "formation_energy_eV_per_atom": -0.829, "structure_is_from": "the Materials Project"}], "energy_above_that_mixture_meV_per_atom": 3}, "structure": {"cell": {"a": 4.021, "c": 8.97}, "sites": [["U", "2g", 0, 0.5, 0.2594], ["Co", "1a", 0, 0, 0], ["Co", "2g", 0, 0.5, 0.6074], ["Ir", "1b", 0.5, 0.5, 0], ["P", "1c", 0.5, 0.5, 0.5], ["P", "1d", 0, 0, 0.5], ["P", "2g", 0, 0.5, 0.8559]], "relaxed_in": "r²SCAN", "before_relaxation": {"source": "a calculated one from the Alexandria database", "space_group": "P-4m2", "cell": {"a": 3.969, "c": 9.129}, "sites": [["U", "2g", 0, 0.5, 0.2612], ["Co", "1a", 0, 0, 0], ["Co", "2g", 0, 0.5, 0.6104], ["Ir", "1b", 0.5, 0.5, 0], ["P", "1c", 0.5, 0.5, 0.5], ["P", "1d", 0, 0, 0.5], ["P", "2g", 0, 0.5, 0.8546]]}}, "notes_on_the_results": {"notes": ["Through its 8 P, U shares faces with 4 U and 5 Co, edges with 4 U, 2 Co and 2 Ir, and corners with 4 U, 8 Co and 4 Ir. Through its 4 P, Co1 shares edges with 4 U and 4 Ir, and corners with 8 U and 8 Co (Co–P–Co 115 to 123°). Through its 5 P, Co2 shares faces with 5 U, edges with 4 Co, and corners with 4 U, 6 Co (Co–P–Co 123 to 129°) and 2 Ir. Through its 4 P, Ir shares edges with 4 U and 4 Co, and corners with 8 U, 4 Co and 4 Ir (Ir–P–Ir 115°).", "The formation energy is relative to α-U, ferromagnetic fcc Co (lower in r²SCAN than its usual form), fcc Ir and black P (measured enthalpies usually start from red P or else from white P, which lies higher).", "In its magnetic order, a distortion strains the crystal by up to 0.5% and shifts atoms by up to 0.03 Å, which is averaged out in the structure that is given."]}, "run_times": {"relaxation_and_ground_state": ["The learned potential PET-OMat, first guess at the structure, which DFT may not use (10 atoms): 9 s on 4 vCPUs (AMD EPYC).", "r²SCAN single point, 8 runs (10 atoms): from 15 s (64 k-points, spin-polarised) to 57 s (600 k-points, spin-polarised) on 4 vCPUs (Intel Xeon), summing to 4.8 min.", "r²SCAN single point, 12 runs (20 atoms, spin-polarised): from 28 s (150 k-points, light settings) to 1.7 min (392 k-points) on 16 vCPUs (Intel Xeon), summing to 11 min.", "r²SCAN relaxation, 6 runs (spin-polarised): from 2.7 min (10 atoms, 256 k-points, 7 steps) to 66 min (20 atoms, 150 k-points, 13 steps) on 16 vCPUs (Intel Xeon), summing to 2.1 h.", "r²SCAN single point, 2 runs (20 atoms, spin-polarised, light settings): 85 s (192 k-points) and 1.9 min (196 k-points) on 16 vCPUs (Intel Xeon).", "r²SCAN single point (10 atoms, 294 k-points, spin-polarised, light settings): 2.3 min on 4 vCPUs (Intel Xeon).", "r²SCAN single point with band energies (20 atoms, 392 k-points, bands at 251 k-points, spin-polarised): 3.6 min on 16 vCPUs (Intel Xeon).", "r²SCAN single point with density of states (20 atoms, 75 k-points, 600-point k-mesh for the density of states, spin-polarised): 2.0 min on 16 vCPUs (Intel Xeon).", "r²SCAN+SOC single point with density of states (20 atoms, 75 k-points, 600-point k-mesh for the density of states): 6.5 min on 16 vCPUs (Intel Xeon).", "Together these used 41 vCPU-hours."]}}